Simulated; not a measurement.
{"formula": "Sr12Mn6O23", "space_group": "P-1", "property": "Bader charges", "method": {"name": "r²SCAN+U (U = 1.7 eV on Mn), with Bader's analysis of the density", "program": "our DFT code", "known_error": "In our tests on over 100 crystals, our DFT code's and VASP's mean charges of an element differed by 0.01 e in the median, and by about 0.3 e at most, in perchlorates, where our DFT code's match a calculation with all the electrons."}, "notes": ["Sites are numbered by element in the order of the structure's list, and are given only where an element's atoms differ by 0.05 e or more.", "A Bader charge is not an oxidation state: in a salt it's usually smaller, and in an alloy it also counts how the atoms share the space.", "Our own script averages the atoms' charges, and gives any maximum of the density on a bond between two like atoms of a non-metal or metalloid to those atoms.", "The remaining notes are on the crystal's structure and ground state.", "In our tests on oxides, the gap in r²SCAN with a U missed measured ones by 0.5 eV on average, and was about as often too wide as too narrow.", "r²SCAN+U can choose the wrong magnetic order, or give one to a crystal that really has none."], "caution": "The crystal's structure or ground state is in some doubt; see the notes after the results.", "values": {"mean_charges_e": {"Sr": 1.58, "Mn": 1.89, "O": -1.32}, "charges_of_unlike_sites_e": {"Mn1": 1.98, "Mn2": 1.99, "Mn3": 1.7, "Mn4": 1.99, "O1": -1.26, "O2": -1.36, "O3": -1.35, "O4": -1.24, "O5": -1.3, "O6": -1.25, "O7": -1.29, "O8": -1.35, "O9": -1.39, "O10": -1.34, "O11": -1.39, "O12": -1.29}, "mean_basin_volumes_Å3": {"Sr": 16.0, "Mn": 7.5, "O": 13.3}}, "structure": {"cell": {"a": 8.5, "b": 8.676, "c": 8.683, "alpha": 76.73, "beta": 84.37, "gamma": 60.71}, "sites": [["Sr", "2i", 0.0987, 0.5831, 0.1308], ["Sr", "2i", 0.0938, 0.0806, 0.6323], ["Sr", "2i", 0.2264, 0.5873, 0.7112], ["Sr", "2i", 0.2392, 0.0813, 0.2018], ["Sr", "2i", 0.4258, 0.2404, 0.4621], ["Sr", "2i", 0.4277, 0.7502, 0.963], ["Mn", "1a", 0, 0, 0], ["Mn", "1g", 0, 0.5, 0.5], ["Mn", "2i", 0.3355, 0.6653, 0.3341], ["Mn", "2i", 0.3307, 0.1685, 0.8328], ["O", "1d", 0.5, 0, 0], ["O", "2i", 0.1021, 0.8174, 0.8707], ["O", "2i", 0.1047, 0.3162, 0.3711], ["O", "2i", 0.1545, 0.3302, 0.6714], ["O", "2i", 0.1618, 0.8367, 0.1629], ["O", "2i", 0.1702, 0.0802, 0.9176], ["O", "2i", 0.1808, 0.5688, 0.4302], ["O", "2i", 0.2284, 0.3476, 0.9645], ["O", "2i", 0.2442, 0.8332, 0.4746], ["O", "2i", 0.4358, 0.9874, 0.7039], ["O", "2i", 0.45, 0.4735, 0.2172], ["O", "2i", 0.4873, 0.2607, 0.7406]], "relaxed_in": "r²SCAN+U (U = 1.7 eV on Mn)", "starting_structure": "a calculated one from the Materials Project"}, "ground_state": {"method": "r²SCAN+U", "program": "our DFT code", "energy_above_hull_meV_per_atom": 6, "magnetic_order": "ferrimagnetic", "kind_of_order_is_decided_in_this_method": false}, "notes_on_the_results": {"notes": ["The remaining notes are on the crystal's structure and ground state.", "The magnetic order is undecided, since the runs disagree on how the lowest states rank."]}, "run_times": {"this_property": ["Our DFT code, r²SCAN+U single point with Bader charges (41 atoms, 100 k-points, spin-polarised): 4.9 min on 16 vCPUs (AMD EPYC)."]}}